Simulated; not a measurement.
{"formula": "Sr3SiO5", "space_group": "P4/ncc", "property": "phonon spectrum", "method": {"name": "harmonic phonons by finite displacements in r²SCAN", "program": "The DFT code for the forces and phonopy 4.13 for the interpolation, with our own scripts for the force constants and sums", "known_error": "In our tests of r²SCAN on insulators without moments, the highest optical frequency at Γ, without any longitudinal shift, was typically 1.3% from the measured one (91 crystals) and the entropy at 298 K 1.2% (62), with nine in ten within about 6 and 4%, but one soft polar mode was 30% too low."}, "notes": ["The force constants are from frozen waves at 6 distinct wavevectors, on a superlattice that is at least 13 Å across.", "The LO–TO splitting is from Born charges and ε∞ found by perturbation theory with r²SCAN.", "The sums over the modes are given whether or not the crystal survives to each temperature, and leave out anharmonicity and thermal expansion.", "An instability between the calculated wavevectors could be missed, as could a weak one to a uniform strain.", "The Debye temperature is that of a Debye spectrum with the same mean frequency, and can lie far from the usual one, which rests on the sound waves.", "The dispersion's lines are in the reciprocal axes of the conventional cell, and run from Γ up to the wave that doubles the primitive cell. A point with * is interpolated, which is least sure for the lowest branches, and can make a real mode imaginary. At ζ = 0 the longitudinal modes have their shift for that direction. Only the lowest and the highest modes are listed, and … stands for the rest.", "The remaining notes are on the crystal's structure and ground state.", "The gap in r²SCAN is typically 20 to 30% too narrow, by our tests."], "caution": "The crystal's structure or ground state is in some doubt; see the notes after the results.", "values": {"has_imaginary_modes": false, "highest_frequency_cm-1": 994, "optical_frequencies_at_gamma_cm-1": [59, 59, 60, 60, 83, 84, 84, 90, 90, 94, 96, 96, 96, 99, 102, 124, 130, 130, 132, 132, 135, 139, 148, 153, 153, 155, 158, 158, 158, 165, 165, 173, 173, 173, 174, 179, 179, 180, 182, 186, 188, 189, 189, 192, 192, 196, 196, 211, 216, 218, 220, 220, 230, 230, 240, 241, 242, 272, 293, 293, 294, 298, 298, 313, 346, 348, 349, 352, 352, 362, 373, 373, 380, 385, 403, 428, 445, 488, 488, 503, 503, 503, 503, 504, 504, 514, 517, 529, 538, 845, 846, 848, 853, 886, 886, 899, 899, 900, 900, 920, 920, 923, 927, 929, 994], "frequencies_at_zone_boundary_cm-1": {"Z": [47, 47, 47, 47, 74, 74, 74, 74, 77, 77, 87, 87, 87, 87, 96, 96, 103, 103, 124, 124, 131, 131, 132, 132, 132, 132, 157, 157, 157, 157, 160, 160, 168, 168, 168, 168, 169, 169, 177, 177, 181, 181, 181, 181, 196, 196, 196, 196, 197, 197, 222, 222, 226, 226, 226, 226, 231, 231, 259, 259, 295, 295, 295, 295, 300, 300, 348, 348, 362, 362, 362, 362, 363, 363, 373, 373, 392, 392, 438, 438, 496, 496, 496, 496, 504, 504, 504, 504, 527, 527, 531, 531, 846, 846, 850, 850, 890, 890, 890, 890, 913, 913, 913, 913, 926, 926, 993, 993], "R": [62, 62, 62, 62, 77, 77, 77, 77, 88, 88, 88, 88, 106, 106, 106, 106, 127, 127, 127, 127, 131, 131, 131, 131, 146, 146, 146, 146, 150, 150, 150, 150, 166, 166, 166, 166, 179, 179, 179, 179, 184, 184, 184, 184, 199, 199, 199, 199, 205, 205, 205, 205, 222, 222, 222, 222, 238, 238, 238, 238, 298, 298, 298, 298, 332, 332, 332, 332, 360, 360, 360, 360, 367, 367, 367, 367, 396, 396, 396, 396, 499, 499, 499, 499, 511, 511, 511, 511, 528, 528, 528, 528, 847, 847, 847, 847, 895, 895, 895, 895, 917, 917, 917, 917, 948, 948, 948, 948], "X": [64, 64, 64, 64, 74, 74, 74, 74, 93, 93, 99, 99, 102, 102, 106, 106, 119, 119, 131, 131, 133, 133, 137, 137, 140, 140, 146, 146, 153, 153, 155, 155, 159, 159, 167, 167, 172, 172, 176, 176, 184, 184, 186, 186, 197, 197, 200, 200, 206, 206, 209, 209, 219, 219, 219, 219, 235, 235, 246, 246, 280, 280, 311, 311, 326, 326, 339, 339, 352, 352, 355, 355, 365, 365, 370, 370, 392, 392, 416, 416, 496, 496, 501, 501, 508, 508, 511, 511, 520, 520, 535, 535, 847, 847, 848, 848, 894, 894, 898, 898, 911, 911, 923, 923, 940, 940, 954, 954], "M": [64, 64, 65, 65, 89, 89, 89, 89, 100, 100, 100, 100, 104, 104, 106, 106, 114, 114, 123, 123, 123, 123, 144, 144, 148, 148, 149, 149, 150, 150, 156, 156, 160, 160, 166, 166, 175, 175, 184, 184, 185, 185, 187, 187, 194, 194, 198, 198, 210, 210, 222, 222, 222, 222, 229, 229, 236, 236, 254, 254, 268, 268, 276, 276, 309, 309, 328, 328, 346, 346, 354, 354, 371, 371, 380, 380, 383, 383, 428, 428, 488, 488, 497, 497, 514, 514, 517, 517, 520, 520, 538, 538, 847, 847, 848, 848, 886, 886, 897, 897, 915, 915, 924, 924, 944, 944, 949, 949], "A": [78, 78, 78, 78, 79, 79, 79, 79, 100, 100, 100, 100, 108, 108, 108, 108, 121, 121, 121, 121, 134, 134, 134, 134, 149, 149, 149, 149, 155, 155, 155, 155, 163, 163, 163, 163, 167, 167, 167, 167, 191, 191, 191, 191, 193, 193, 193, 193, 220, 220, 220, 220, 222, 222, 222, 222, 237, 237, 237, 237, 287, 287, 287, 287, 322, 322, 322, 322, 343, 343, 343, 343, 378, 378, 378, 378, 402, 402, 402, 402, 493, 493, 493, 493, 518, 518, 518, 518, 527, 527, 527, 527, 848, 848, 848, 848, 890, 890, 890, 890, 931, 931, 931, 931, 937, 937, 937, 937]}, "dispersion_cm-1": {"(ζ, 0, 0)": {"ζ = 0": [0, 0, 0, 59, 59, 60, 60, 83, 84, 84, 90, 90, 94, 96, 96, 96, 99, 102, 124, 130, 130, 132, "…", 923, 927, 929, 955, 994], "ζ = 1/4*": [36, 42, 48, 65, 67, 71, 72, 81, 85, 85, 90, 95, 96, 100, 101, "…", 923, 930, 935, 951, 980], "ζ = 1/2": [64, 64, 64, 64, 74, 74, 74, 74, 93, 93, 99, 99, 102, 102, 106, 106, 119, 119, 131, 131, 133, 133, 137, 137, 140, 140, 146, 146, 153, 153, 155, 155, "…", 898, 898, 911, 911, 923, 923, 940, 940, 954, 954]}, "(ζ, ζ, 0)": {"ζ = 0": [0, 0, 0, 59, 59, 60, 60, 83, 84, 84, 90, 90, 94, 96, 96, 96, 99, 102, 124, 130, 130, 132, "…", 923, 927, 929, 955, 994], "ζ = 1/4*": [55, 56, 60, 68, 68, 71, 84, 87, 89, 89, 91, 100, 100, 102, 108, "…", 924, 933, 934, 954, 970], "ζ = 1/2": [64, 64, 65, 65, 89, 89, 89, 89, 100, 100, 101, 101, 104, 104, 106, 106, 114, 114, 123, 123, 123, 123, 144, 144, 148, 148, 149, 149, 150, 150, "…", 897, 897, 915, 915, 924, 924, 944, 944, 949, 949]}, "(0, 0, ζ)": {"ζ = 0": [0, 0, 0, 59, 59, 60, 60, 83, 84, 84, 90, 90, 94, 96, 96, 96, 99, 102, 124, 130, 130, 132, 132, 135, "…", 920, 920, 923, 929, 993, 994], "ζ = 1/4*": [27, 27, 43, 53, 53, 70, 70, 78, 78, 87, 89, 89, 93, 93, 95, 96, 99, 102, 126, 128, 130, 130, "…", 918, 918, 924, 928, 993, 994], "ζ = 1/2": [47, 47, 47, 47, 74, 74, 74, 74, 77, 77, 87, 87, 87, 87, 95, 95, 103, 103, 125, 125, 131, 131, 132, 132, 132, 132, 157, 157, 157, 157, 160, 160, 168, 168, 168, 168, 169, 169, 177, 177, 181, 181, 181, 181, "…", 850, 850, 890, 890, 890, 890, 913, 913, 913, 913, 926, 926, 993, 993]}}, "density_of_states": {"bin_width_cm-1": 50, "percent_of_modes": [1, 11, 14, 18, 11, 3, 5, 8, 2, 3, 8, 0, 0, 0, 0, 0, 3, 4, 6, 1]}, "mean_frequency_cm-1": 340, "mean_frequency_by_element_cm-1": {"Sr": 139, "Si": 592, "O": 409}, "debye_temperature_of_the_mean_frequency_K": 652, "widest_gap_cm-1": 304, "branch_groups": [{"branches": 60, "range_cm-1": [0, 259], "kinetic_energy_percent": {"Sr": 59, "O": 36}}, {"branches": 20, "range_cm-1": [268, 445], "kinetic_energy_percent": {"O": 94}}, {"branches": 12, "range_cm-1": [488, 541], "kinetic_energy_percent": {"O": 75, "Si": 24}}, {"branches": 4, "range_cm-1": [845, 853], "kinetic_energy_percent": {"O": 99}}, {"branches": 12, "range_cm-1": [886, 994], "kinetic_energy_percent": {"O": 56, "Si": 44}}], "zero_point_energy_meV_per_atom": 63.2, "vibrational_free_energy_meV_per_atom": {"50 K": 63, "100 K": 61, "200 K": 48, "298 K": 28, "600 K": -71, "1000 K": -257}, "vibrational_entropy_J_per_K_mol_atoms": {"50 K": 1.9, "100 K": 6.9, "200 K": 16.2, "298 K": 23.4, "600 K": 38.4, "1000 K": 50.5}, "isochoric_heat_capacity_J_per_K_mol_atoms": {"50 K": 4.3, "100 K": 10.3, "200 K": 16.5, "298 K": 19.5, "600 K": 23.0, "1000 K": 24.2}, "isochoric_specific_heat_at_298_K_J_per_g_K": 0.473, "mean_on_site_force_constant_N_per_m": {"Sr": 120, "Si": 743, "O": 220}, "rms_displacement_along_one_axis_at_298_K_Å": {"Sr": 0.087, "Si": 0.07, "O": 0.104}, "rms_displacement_along_one_axis_at_0_K_Å": {"Sr": 0.041, "Si": 0.041, "O": 0.063}, "rms_displacement_by_axis_at_298_K_Å": {"Sr": {"c": 0.086, "perpendicular to c": 0.087}, "Si": {"c": 0.062, "perpendicular to c": 0.073}, "O": {"c": 0.101, "perpendicular to c": 0.105}}}, "structure": {"origin_choice": 2, "cell": {"a": 6.954, "c": 10.789}, "sites": [["Sr", "4c", 0.25, 0.25, 0.0088], ["Sr", "8f", 0.0615, 0.9385, 0.25], ["Si", "4b", 0.75, 0.25, 0], ["O", "4c", 0.25, 0.25, 0.2797], ["O", "16g", 0.0911, 0.6519, 0.4079]], "relaxed_in": "r²SCAN", "starting_structure": "a measured one from the Crystallography Open Database"}, "ground_state": {"method": "r²SCAN", "program": "dft", "energy_above_hull_meV_per_atom": 6, "magnetic_order": "none"}, "notes_on_the_results": {"notes": ["The optical frequencies at Γ are without the shift of the longitudinal modes, which takes none above the highest.", "The zone's boundary is listed only where a wave doubles the cell. The softest mode there has 66% of its kinetic energy on Sr and 27% on O, and moves the atoms mostly perpendicular to c. Sr moves furthest.", "The remaining notes are on the crystal's structure and ground state.", "Only estimates put some other structures of this formula higher, so one may still be lower. They rest partly on a stored DFT result in the DFT code's r²SCAN+rVV10, shifted by a fit to the scale of the DFT code's r²SCAN, and partly on a structure that a learned potential relaxed, and DFT didn't."]}, "run_times": {"this_property": ["r²SCAN single point (36 atoms, 32 k-points): 33 s on 4 vCPUs (AMD EPYC).", "r²SCAN single point, 67 runs: from 9 s (36 atoms, 32 k-points) to 88 s (72 atoms, 16 k-points) on 16 vCPUs, summing to 35 min.", "r²SCAN DFPT permittivity and Born charges with their ground state (36 atoms, 36 k-points, further k-points of its own for the field's response): 17 s on 16 vCPUs (AMD EPYC).", "phonopy, phonon spectrum and thermal properties from given force constants (36 atoms): 8 s on 4 vCPUs (AMD EPYC).", "phonopy, phonon density of states from given force constants (36 atoms): 3 s on 4 vCPUs (AMD EPYC).", "phonopy, phonon dispersion from given force constants (36 atoms): 2 s on 4 vCPUs (AMD EPYC).", "Together these used 9.5 vCPU-hours."]}}